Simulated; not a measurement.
{"formula": "K2ZnF4", "space_group": "I4/mmm", "property": "Seebeck coefficient against doping and temperature", "of": {"carriers": "holes"}, "method": {"name": "Boltzmann equation at a constant relaxation time, on r²SCAN's bands with spin–orbit coupling", "program": "The DFT code and BoltzTraP2 26.3.1", "known_error": "In our only tests with gaps over 1 eV in r²SCAN, on three oxides and TiCoSb, whose gaps reach 2.2 eV, it fell short of all 14 measured coefficients, typically by a third."}, "notes": ["BoltzTraP2 interpolated the bands from 118 k-points that symmetry leaves distinct, and misses further points near the edges by about 1 meV.", "Each mass is that of one parabolic band with as many holes and the same conductivity or Seebeck coefficient.", "While one sign of carrier conducts, the coefficient depends on how the relaxation time changes with energy, and not on its length. The second set of values has scattering in proportion to the density of states, which in doped crystals missed measurements by more, nearly always falling short, and sometimes had the wrong sign.", "Doping only moves the Fermi level in the static crystal's bands, which is crude at 10²¹ per cm³. Phonon drag and polarons are left out, and whether the crystal can be so doped or so heated isn't calculated.", "The remaining notes are on the crystal's structure and ground state.", "The gap of a halide in r²SCAN is typically 25 to 35% too narrow, by our tests."], "caution": "Some of these results are doubtful; see the notes after them.", "structure": {"cell": {"a": 4.047, "c": 13.049}, "sites": [["K", "4e", 0, 0, 0.3549], ["Zn", "2a", 0, 0, 0], ["F", "4c", 0, 0.5, 0], ["F", "4e", 0, 0, 0.1548]], "relaxed_in": "r²SCAN", "starting_structure": "a measured one from the Crystallography Open Database"}, "values": {"net_doping_per_cm3": [1e+18, 1e+19, 1e+20, 1e+21], "seebeck_coefficient_microvolt_per_K": {"300 K": [593, 395, 197, 57], "600 K": [683, 485, 291, 141], "900 K": [765, 567, 372, 201]}, "seebeck_coefficient_with_scattering_by_density_of_states_microvolt_per_K": {"300 K": [580, 381, 182, -13], "600 K": [634, 435, 236, 48], "900 K": [688, 490, 293, 111]}, "seebeck_coefficient_by_axis_microvolt_per_K": {"a": {"300 K": [593, 395, 197, 56], "600 K": [683, 485, 291, 141], "900 K": [765, 567, 372, 201]}, "c": {"300 K": [834, 645, 493, 338], "600 K": [981, 782, 577, 327], "900 K": [937, 738, 537, 318]}}, "conductivity_over_relaxation_time_1e18_per_ohm_m_s": {"300 K": [0.021, 0.21, 2.1, 14], "600 K": [0.017, 0.17, 1.6, 12], "900 K": [0.013, 0.13, 1.3, 11]}, "conductivity_over_relaxation_time_by_axis_1e18_per_ohm_m_s": {"a": {"300 K": [0.032, 0.32, 3.1, 21], "600 K": [0.025, 0.25, 2.4, 19], "900 K": [0.019, 0.19, 1.9, 16]}, "c": {"300 K": [2.6e-06, 2.6e-05, 0.0003, 0.029], "600 K": [3.4e-05, 0.00034, 0.0037, 0.073], "900 K": [7.8e-05, 0.00078, 0.008, 0.1]}}, "fermi_level_below_the_valence_band_top_eV": {"300 K": [-0.13, -0.07, 0.0, 0.14], "600 K": [-0.3, -0.18, -0.06, 0.1], "900 K": [-0.51, -0.33, -0.15, 0.05]}, "conductivity_mass_in_electron_masses": {"300 K": [1.3, 1.3, 1.4, 2.0], "600 K": [1.7, 1.7, 1.7, 2.3], "900 K": [2.2, 2.2, 2.2, 2.6]}, "seebeck_mass_in_electron_masses": {"300 K": [2.2, 2.2, 2.0, 1.9], "600 K": [2.2, 2.2, 2.2, 2.8], "900 K": [2.7, 2.7, 2.8, 3.2]}, "highest_power_factor_over_relaxation_time_1e10_W_per_m_K2_s": {"300 K": 8.3, "600 K": 25, "900 K": 44}, "doping_at_that_power_factor_per_cm3": {"300 K": 1e+20, "600 K": 1e+21, "900 K": 1e+21}, "seebeck_coefficient_at_that_power_factor_microvolt_per_K": {"300 K": 172, "600 K": 141, "900 K": 201}, "gap_of_these_bands_eV": 5.1}, "ground_state": {"method": "r²SCAN", "program": "dft", "energy_above_hull_meV_per_atom": 0, "magnetic_order": "none"}, "notes_on_the_results": {"notes": ["The bands have a gap of 5.10 eV, against a gap of 5.10 eV without spin–orbit coupling.", "Within 0.3 eV of their top, the valence bands have maxima at the zone-boundary point k = (0.5, 0.5, 0) (one valley) and at the zone-boundary point k = (0.5, 0.5, 0) (one valley, 0.28 eV lower). Here k is in the reciprocal axes of the conventional cell. Valleys with a barrier of under 15 meV between them count as one.", "The values without an axis are for grains of all orientations side by side. It can conduct under 5% as well along c as it does at best, so the coefficient there is of little use.", "The highest power factor is sought among the dopings of 10¹⁷ to 10²¹ per cm³ that give the coefficient the carriers' own sign, and leave the Fermi level within 0.5 eV of the gap. At 600 and 900 K it is still rising at one of those limits."]}, "run_times": {"this_property": ["r²SCAN+SOC single point with band energies, 2 runs (7 atoms, 100 k-points): 10 s (bands at 48 k-points) and 21 s (bands at 94 k-points) on 16 vCPUs (Intel Xeon).", "r²SCAN+SOC single point with band energies (7 atoms, 100 k-points, bands at 16 k-points): 17 s on 4 vCPUs (Intel Xeon).", "BoltzTraP2, band interpolation and Boltzmann transport (7 atoms, 3 bands, 118 irreducible k-points): 4 s on 4 vCPUs (AMD EPYC).", "BoltzTraP2, band interpolation and search for valleys (7 atoms, 3 bands, 118 irreducible k-points): 3 s on 4 vCPUs (AMD EPYC).", "Together these used 9.9 vCPU-minutes."]}}